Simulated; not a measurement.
{"formula": "La5Si3", "space_group": "I4/mcm", "property": "relaxed structure and formation energy", "method": {"name": "r²SCAN", "program": "dft", "known_error": "On alloys and other crystals with few anions or none in our tests, it missed measured formation enthalpies by 0.05 eV per atom and volumes by 1.5% on average. Its competing phases and elements may have used any of our builds. Put on one zero, their energies agreed within 0.13 meV per atom in nine of ten, but about one magnetic run in fifty ended in another state."}, "notes": ["A learned potential took the relaxation's first steps, and DFT finished it. No distortion of lower symmetry was looked for, except any that an order of spins or orbitals brings, so the crystal may be unstable against one.", "The hull is built from a list of measured and predicted phases of these elements, in the same method. Most of those were relaxed by a learned potential and then loosely by DFT, which in a few left the potential's cell as it was.", "The states at the Fermi level are averaged over about 0.1 eV.", "A label such as La1 counts that element's sites, in the structure's order.", "A crystal with this formula and space group has been made, but this one began from another, predicted structure, and needn't have the same arrangement of atoms.", "The formation energy is relative to double hcp La and diamond Si.", "r²SCAN can give a metal moments that are too large, or that the real one lacks, and can choose the wrong order."], "caution": "Some of these results are doubtful; see the notes after them.", "structure": {"cell": {"a": 12.138, "c": 6.177}, "sites": [["La", "4b", 0, 0.5, 0.25], ["La", "16k", 0.0899, 0.2122, 0], ["Si", "4a", 0, 0, 0.25], ["Si", "8h", 0.1577, 0.6577, 0]], "relaxed_in": "r²SCAN", "before_relaxation": {"source": "a guess, made by putting other elements into a known structure and scaling its cell", "space_group": "I4/mcm", "cell": {"a": 12.067, "c": 6.059}, "sites": [["La", "4b", 0, 0.5, 0.25], ["La", "16k", 0.0834, 0.2155, 0], ["Si", "4a", 0, 0, 0.25], ["Si", "8h", 0.1598, 0.6598, 0]]}}, "values": {"formation_energy_eV_per_atom": -0.635, "energy_above_hull_meV_per_atom": 41, "cohesive_energy_eV_per_atom": 4.84, "band_gap_eV": 0.0, "states_at_fermi_level_per_eV_per_atom": 0.78, "unenhanced_sommerfeld_coefficient_mJ_per_K2_per_mol_of_atoms": 1.84, "density_g_per_cm3": 5.68, "volume_Å3_per_atom": 28.44, "magnetic_order": "antiferromagnetic", "kind_of_order_is_decided_in_this_method": false, "net_moment_μB_per_formula_unit": 0.0, "dimensions_of_bonding": 3, "is_polar": false, "nearest_neighbours_Å": {"La–La": 3.09, "Si–Si": 3.09, "La–Si": 3.12}, "neighbours": {"La1": "10 La (2 at 3.09 and 8 at 3.97 Å) and 4 Si at 3.12 Å", "La2": "6 Si at 3.13 to 3.57 Å and 9 La at 3.40 to 3.97 Å", "Si1": "2 Si at 3.09 Å and 8 La at 3.20 Å", "Si2": "10 La at 3.12 to 3.57 Å"}, "lowest_mixture_of_other_formulas": [{"formula": "La4Si3", "space_group": "I-43d", "share_of_atoms": 0.875, "formation_energy_eV_per_atom": -0.762, "structure_is_by_analogy": true}, {"formula": "La", "share_of_atoms": 0.125}], "energy_above_that_mixture_meV_per_atom": 32}, "measured": ["Measured: band gap 0 eV (a metal, no gap).", "Measured: density 5.828 g/cm³ (X-ray).", "Measured: volume 28.05 Å³/atom (diffraction)."], "notes_on_the_results": {"notes": ["The crystal lies 41 meV per atom above another structure of this formula, a measured one (COD 1531377) in space group I4/mcm too but with its atoms arranged differently. That structure has a formation energy of −0.676 eV per atom and 28.2 Å³ per atom, and is listed with 16 atoms in its primitive cell. On its own mesh of k-points, that structure's gap is zero in r²SCAN.", "The magnetic order is undecided, since the lowest states are too close to rank with confidence."]}, "run_times": {"relaxation_and_ground_state": ["The learned potential PET-MAD, first guess at the structure, which DFT may not use (16 atoms): 12 s on 4 vCPUs (AMD EPYC).", "r²SCAN single point, 4 runs (16 atoms): from 28 s (81 k-points, light settings) to 3.1 min (81 k-points, spin-polarised, light settings) on 4 vCPUs (Intel Xeon), summing to 6.5 min.", "r²SCAN single point, 12 runs (spin-polarised): from 15 s (16 atoms, 108 k-points, light settings) to 1.9 min (16 atoms, 192 k-points) on 16 vCPUs (Intel Xeon), summing to 11 min.", "r²SCAN relaxation, 2 runs (spin-polarised): 56 s (16 atoms, 81 k-points, 7 steps) and 2.3 min (32 atoms, 96 k-points, 4 steps) on 16 vCPUs (Intel Xeon).", "r²SCAN single point with band energies (32 atoms, 96 k-points, bands at 47 k-points, spin-polarised): 68 s on 16 vCPUs (AMD EPYC).", "Together these used 4.4 vCPU-hours."]}}